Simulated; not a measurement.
{"step": "O2* → 2 O*", "covered_by": "O*, 23 in the cell, or 17.0 a nm²", "face": "Mo₃Si(110)", "about": "Part of a network of reactions for the thermal atomic layer deposition of Mo3Si on itself. The slab was cut from the crystal at rev-vdW-DF2's lattice (a = 4.891 Å), and is 6.7 Å thick, with its lowest 44% of atoms held and Si outermost. In rev-vdW-DF2 it had the lowest surface energy of 15 endings of 5 low-index faces that aren't polar, each in its smallest cell, at chemical potentials midway between those of the film's equilibria with its two neighbouring solids. In rev-vdW-DF2's tests of this slab with Cl, CO and an adatom, a finer k-mesh than the energies' moved an energy of adsorption by up to 0.008 eV (0.5%), a wider cell (where the site was the same) by 0.005 eV (0.3%), and more held layers by 0.05 eV (3.1%), where the percentages are of those energies' mean size.", "method": "Plane-wave PAW DFT in our DFT code. rev-vdW-DF2 made the structures and vibrations, from starts that learned potentials proposed, and r²SCAN+rVV10, optB88-vdW and RPBE are single points on those structures. optB88-vdW is close kin to rev-vdW-DF2, so their agreement shows little. RPBE has no dispersion, so it binds large fragments too weakly, to the slab and to each other. A star marks what is adsorbed. Energies are electronic, with no zero-point energy unless they say so. PET-MAD ran with D3 dispersion. The slab is Mo48Si24, with its lowest 32 atoms held, in a cell of 1.35 nm² by 22.5 Å, with a dipole correction. Its k-mesh is 2×2 shifted for structures and 3×3 shifted for energies, which are extrapolated from a Gaussian smearing of 0.2 eV. Each energy had a search for lower electronic states. rev-vdW-DF2's also tested for a magnet, and the other methods have spin only where it found one. In a bond or a structure the slab's atoms are marked (s) and the layer's (l), and z is from the slab's highest atom under the layer alone. Atoms count as bonded within 1.22 times the sum of their covalent radii plus 0.1 Å, and hollows of different stacking aren't told apart. Wavenumbers are with the slab held still, so by the reduced mass the stretch of a bond to one of its atoms is too low, by up to about half where that atom is much the lighter. The layer is held still too, so the stretch of a heavy atom's bond to one of its light atoms can be several times too low. The layer's copies are spectators, and whatever the equation names is added to them. Every structure has that same count, which stay whole on the slab but are arranged anew, and its energy is taken against the layer alone, as its own search arranged it, which needn't be the lowest way. What is added can squeeze the spectators into the rest of a small cell, which can cost more than on a wide face at this coverage. Only a metal atom that is added, bare or in a complex, may bond to spectators, and not if one of its ligands is their like. Any other bond to one counts as another species, and so as another step. Whether such a layer would form, or last at a process's temperature, isn't tested here. Each reactant and product is at its lowest found, in a cell of its own with the whole layer. But O2* was sought by landing the free molecule, so a lower form may lie behind a barrier. A path may pass through such a form, and the values still count from the given one.", "the_layer_alone_in_rev-vdW-DF2": {"copies_by_their_bonds": {"O to 2 Mo and 1 Si": 15, "O to 1 Mo and 1 Si": 3, "O to 2 Si": 2, "O to 1 Mo and 2 Si": 1, "O to 4 Mo and 1 Si": 1, "O to 3 Mo and 1 Si": 1}, "copies_under_a_slab_atom": 3, "it_rebuilds_the_face": "It moves atoms of the slab by up to about 1.2 Å."}, "search": "The learned potential PET-MAD began 18 scans and 40 guesses with the bonds half made, tried tops in 80 further arrangements of the spectators, and refined the lowest. Another search began from a low pose of O2* that DFT had relaxed. DFT tried only the lowest few paths, and a lower one may exist. Moves between sites, of the spectators too, are taken to be faster than the step.", "known_errors": ["Against 15 barriers of small molecules on Ru, Rh, Ir and NiAl, derived from measurements (three are those of functionals that match molecular beams, one of them RPBE), the mean absolute error was 0.41 eV (46% of the mean size) in rev-vdW-DF2, 0.50 (55%) in r²SCAN+rVV10, 0.35 (39%) in optB88-vdW and 0.16 (18%) in RPBE. On average rev-vdW-DF2 put the 7 from the gas 0.56 eV (77%) too low, the 5 splittings on the surface 0.29 eV (31%) too low and the 3 recombinations 0.28 eV (22%) too high. In rev-vdW-DF2, 29 differences between them of over 0.2 eV (0.87 on average) were 58% off, and 86% had the right sign. So rev-vdW-DF2 missed our pass mark (0.2 eV and 25%, with differences under 50% off and 85% right in sign). RPBE met it. Trends between faces are barely tested. No measured case had a halogen, a precursor or a large ligand, or was on Mo or a silicide.", "That check is of clean faces. Among spectators only two values were checked, water's binding among O on Ru and CO's barrier to burning among O on Rh (with 0.44 of a layer, against the measured 0.5), and the mean absolute error was 0.18 eV (20% of the mean size) in rev-vdW-DF2, 0.33 (37%) in r²SCAN+rVV10, 0.18 (21%) in optB88-vdW and 0.27 (30%) in RPBE. These are too few for a pass.", "A lower arrangement may exist. A fragment that is no step's reactant has seldom had such a start.", "Of 161 random states and tops on covered faces, a search twice as long from another seed found one lower by over 0.1 eV for 29 (18%), by 1.12 eV at most, and only a higher one for 25. It found one for 1 of the 2 that had none.", "In 14 random cases with no spin in the narrower cells, VASP's r²SCAN+rVV10 gave the saddles' heights over their two ends within 0.008 eV of this program's on average (1.0% of their mean size), and 0.04 eV at worst."], "outcome": "The top is a saddle that was converged on DFT's forces, with a negative curvature along its mode. DFT relaxations from its two sides gave the structures before and after it. Those could stop at 0.05 eV/Å, so either may be a shelf and no true minimum.", "top_above_the_reactants_eV": {"covered": {"rev-vdW-DF2": 0.51, "r²SCAN+rVV10": 0.63, "optB88-vdW": 0.47, "RPBE": 0.62, "range": "0.16 eV, 29% of their mean size (0.16 eV without RPBE)"}}, "top_above_the_free_molecule_eV": {"covered": {"r²SCAN+rVV10": -2.72, "optB88-vdW": -2.64, "RPBE": -1.88, "signs": "agree"}, "clean": {"rev-vdW-DF2": -2.48, "r²SCAN+rVV10": -2.28, "optB88-vdW": -2.58, "RPBE": -1.8}}, "top_above_the_products_eV": {"covered": {"r²SCAN+rVV10": 3.74, "optB88-vdW": 3.43, "RPBE": 2.58}, "clean": {"rev-vdW-DF2": 3.69, "r²SCAN+rVV10": 3.89, "optB88-vdW": 3.72, "RPBE": 3.43}}, "reaction_energy_eV": {"covered": {"r²SCAN+rVV10": -3.12, "optB88-vdW": -2.96, "RPBE": -1.95, "signs": "agree"}}, "rise_of_the_top_from_the_clean_face_eV": {"r²SCAN+rVV10": -0.43, "optB88-vdW": -0.06, "RPBE": -0.08, "signs": "too near zero to tell"}, "rates": {"about": "By transition-state theory, at kT/h over the highest in free energy of the top and the two sides, with no tunnelling, diffusion or count of equivalent paths. Where two fragments meet, a constant is per site, and is to be multiplied by both coverages. The adsorbate's atoms vibrate harmonically on a rigid slab, with imaginary modes and those under 50 cm⁻¹ raised to that, which understates the entropy of what is loosely bound. They leave out the layer's own vibrations and the entropy of its arrangements.", "°C": [200, 300, 400], "forward": {"rev-vdW-DF2_zero_point_change_to_the_top_eV": -0.03, "rev-vdW-DF2_prefactor_over_the_top_at_300_°C_per_s": "6.6e+12", "log10_rate_constant_per_s": {"rev-vdW-DF2": [7.7, 8.6, 9.3], "r²SCAN+rVV10": [6.4, 7.6, 8.4], "optB88-vdW": [8.1, 9.0, 9.6], "RPBE": [6.5, 7.6, 8.4], "range": [1.7, 1.4, 1.2], "range_without_RPBE": [1.7, 1.4, 1.2]}}, "backward": {"rev-vdW-DF2_zero_point_change_to_the_top_eV": -0.08, "rev-vdW-DF2_prefactor_over_the_top_at_300_°C_per_s": "5.7e+13", "log10_rate_constant_per_s": {"rev-vdW-DF2": [-22.2, -15.8, -11.3], "r²SCAN+rVV10": [-25.4, -18.5, -13.6], "optB88-vdW": [-22.0, -15.7, -11.2], "RPBE": [-12.9, -8.2, -4.8], "range": [12.5, 10.3, 8.8], "range_without_RPBE": [3.4, 2.8, 2.4]}}, "from_the_gas": {"about": "Of an ideal gas that is trapped at every collision, and then either leaves or takes this step, on 15 sites a nm². It assumes a free way to where the path begins, which may be a ready hole in the layer, so the real chance may be orders of magnitude lower.", "collisions_per_site_and_s_at_10_Pa": [14000.0, 13000.0, 12000.0], "log10_chance_per_collision_if_the_way_in_is_free": {"rev-vdW-DF2": [0.0, 0.0, 0.0], "r²SCAN+rVV10": [0.0, 0.0, 0.0], "optB88-vdW": [0.0, 0.0, 0.0], "RPBE": [0.0, 0.0, 0.0], "range": [0.0, 0.0, 0.0], "range_without_RPBE": [0.0, 0.0, 0.0]}}}, "in_rev-vdW-DF2": {"apart": {"O2*": "O to 1 Si (×2)", "O*": "O to 2 Mo and 1 Si"}, "along_the_path": {"before": {"eV_against_the_top_on_the_structures_mesh": -0.49, "parting_O1–O2_Å": 1.59, "bonded": "O to 1 Si (×2)"}, "top": {"eV_against_the_top_on_the_structures_mesh": 0.0, "parting_O1–O2_Å": 1.97, "bonded": "O to 1 Si (×2)"}, "after": {"eV_against_the_top_on_the_structures_mesh": -2.1, "parting_O1–O2_Å": 2.79, "bonded": "O to 1 Mo and 2 Si; O to 1 Si"}}, "at_the_top": {"bonds_to_the_slab_Å": {"O1–Si(s)": [1.67], "O2–Si(s)": [1.61]}, "bader_charge_e": -1.87, "bader_charges_e": {"O1": -0.93, "O2": -0.94}, "work_function_eV": {"the_layer_alone": 5.89, "with_it": 6.56}, "moment_of_the_cell_μB": 0.36, "wavenumbers_cm-1": "349i 135 154 235 661 776", "to_the_nearest_spectators_Å": ["O1–O(l) 2.44", "O2–O(l) 2.67", "O1–O(l) 2.67"], "structure_Å": "O1 0.00 0.00 1.05; O2 1.05 -1.20 2.21; Si(s) 0.75 -1.43 0.64; O(l) -0.74 -2.10 0.05; O(l) 1.49 -3.15 0.43; O(l) 1.71 -1.04 -0.71"}}, "doubts": ["The barrier to getting through the layer from the gas has no estimate here, and may be what limits this step.", "Some of these results are doubtful; see the notes after them."], "notes_on_the_results": {"doubts": ["O2*, with the layer, moves an atom of the slab by about 1.79 Å, so it doesn't simply lie on the face as that was cut.", "In rev-vdW-DF2 1 of 5 starts of O2* didn't stay as they were. The lowest of those became 2 O*, 1.12 eV below the given state, which may be short-lived.", "On PET-MAD 27 of 112 starts of O2* broke up, so it may split where it reaches the slab, as most of those starts put it in a ready hole in the layer. Its state is only the lowest that stayed whole.", "O*, with the layer, moves an atom of the slab by about 1.73 Å, so it doesn't simply lie on the face as that was cut.", "In rev-vdW-DF2 1 of 6 starts of O* didn't stay as they were. The lowest of those moved an atom of the surface by 2.0 Å, 0.15 eV above the given state.", "The top, with the layer, moves an atom of the slab by about 1.75 Å, so it doesn't simply lie on the face as that was cut.", "The top is taken against the reactant's rearranged layer too."]}, "run_times": ["a search for a fragment's layers with the learned potential PET-MAD (104 atoms): 3,660 s on 16 vCPUs (AMD EPYC).", "anneals by molecular dynamics, and relaxations with a learned potential, and not DFT (95 atoms): 125 s on one shared H100.", "relaxations with a learned potential, and not DFT (95 atoms): 3 s on one shared H100.", "rev-vdW-DF2 relaxation of a slab in our DFT code, 5 runs (95 atoms): 105 to 137 s each on 16 vCPUs (AMD EPYC, Intel Xeon).", "rev-vdW-DF2 single point on a slab in our DFT code, with a search for lower electronic states, 5 runs (95 to 97 atoms): 40 to 797 s each on 16 vCPUs (AMD EPYC, Intel Xeon).", "a search for a fragment's poses with the learned potential PET-MAD (74 atoms): 225 s on 16 vCPUs (AMD EPYC).", "a search for a step's saddles with the learned potential PET-MAD, 3 runs (74 to 97 atoms): 1,521 to 3,349 s each on 16 vCPUs (AMD EPYC, Intel Xeon).", "a search for a fragment's poses among spectators with the learned potential PET-MAD (97 atoms): 1,457 s on 16 vCPUs (Intel Xeon).", "rev-vdW-DF2 search for a saddle and its ends in our DFT code, with the learned potential PET-MAD choosing the steps, 2 runs (97 atoms): 1,663 to 2,345 s each on 16 vCPUs (AMD EPYC, Intel Xeon).", "r²SCAN+rVV10 single point on a slab in our DFT code, with a search for lower electronic states, 3 runs (95 to 97 atoms): 347 to 949 s each on 16 vCPUs (AMD EPYC, Intel Xeon).", "optB88-vdW single point on a slab in our DFT code, with a search for lower electronic states, 3 runs (95 to 97 atoms): 55 to 389 s each on 16 vCPUs (AMD EPYC, Intel Xeon).", "RPBE single point on a slab in our DFT code, with a search for lower electronic states, 3 runs (95 to 97 atoms): 59 to 286 s each on 16 vCPUs (AMD EPYC, Intel Xeon).", "rev-vdW-DF2 force constants of an adsorbate by finite differences in our DFT code (97 atoms): 1,052 s on 16 vCPUs (Intel Xeon)."]}